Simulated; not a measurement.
{"formula": "HgCdTe2", "space_group": "R3m", "property": "a calculation that gave no result", "of": {"calculation": "an absorption spectrum with spin–orbit coupling", "settings": {"gap": "HSE06", "wavelength": 589, "thickness": 500}}, "method": {"name": "an absorption spectrum with spin–orbit coupling, for the crystal as relaxed in r²SCAN+rVV10", "program": "dft"}, "notes": ["The remaining notes are on the crystal's structure and ground state.", "The ground state's two gaps alone don't show whether spin–orbit coupling has inverted the bands.", "With spin–orbit coupling a gap in r²SCAN+rVV10 is usually too narrow, unless the bands are inverted, so it needn't be nearer the real one than the gap without."], "caution": "The crystal's structure or ground state is in some doubt; see the notes after the results.", "structure": {"cell": {"a": 4.615, "c": 22.559}, "sites": [["Hg", "3a", 0, 0, 0], ["Cd", "3a", 0, 0, 0.4996], ["Te", "3a", 0, 0, 0.1254], ["Te", "3a", 0, 0, 0.6249]], "relaxed_in": "r²SCAN+rVV10", "starting_structure": "a calculated one from the Materials Project"}, "ground_state": {"method": "r²SCAN+rVV10", "program": "dft", "energy_above_hull_meV_per_atom": 4, "magnetic_order": "none"}, "notes_on_the_results": {"notes": ["With spin–orbit coupling r²SCAN's bands have no gap, against 0.20 eV without it, and a metal's spectrum with the coupling hasn't been set up here.", "The remaining notes are on the crystal's structure and ground state.", "In r²SCAN+rVV10, a gap as narrow as this crystal's is often half the real one, or less."]}, "run_times": {"this_calculation": ["r²SCAN single point, 2 runs (4 atoms): 5 s (64 k-points) and 6 s (256 k-points) on 4 vCPUs (AMD EPYC).", "r²SCAN single point with band energies, 3 runs (4 atoms, 196 k-points): from 14 s (bands at 3 k-points) to 35 s (bands at 98 k-points) on 4 vCPUs (Intel Xeon), summing to 64 s.", "r²SCAN+SOC single point with band energies (4 atoms, 108 k-points, with a search for the band edges): 31 s on 16 vCPUs (Intel Xeon).", "Together these used 13 vCPU-minutes."]}}